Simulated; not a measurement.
{"formula": "Ti4Rh15Sn", "space_group": "P4/mmm", "property": "electric field gradients and quadrupole couplings", "method": {"name": "r²SCAN", "program": "dft", "known_error": "In our tests on 74 crystals, 83 quadrupole couplings of various elements lay typically 10% from the measured ones, and within 25% four times in five, though small ones can be far off."}, "notes": ["Spin–orbit coupling is left out, which can move the gradients at and beside Sn. In our tests it moved some heavy elements' by next to nothing, and Bi's in Bi₂Se₃ by over half."], "caution": "Some of these results are doubtful; see the notes after them.", "values": {"sites": null}, "structure": {"cell": {"a": 3.842, "c": 19.215}, "sites": [["Ti", "2g", 0, 0, 0.2018], ["Ti", "2g", 0, 0, 0.4011], ["Rh", "1c", 0.5, 0.5, 0], ["Rh", "2e", 0, 0.5, 0.5], ["Rh", "2h", 0.5, 0.5, 0.2038], ["Rh", "2h", 0.5, 0.5, 0.401], ["Rh", "4i", 0, 0.5, 0.1062], ["Rh", "4i", 0, 0.5, 0.3025], ["Sn", "1a", 0, 0, 0]], "relaxed_in": "r²SCAN", "starting_structure": "a guess, made by putting other elements into another crystal's structure, and relaxing or resizing it with learned potentials"}, "ground_state": {"method": "r²SCAN", "program": "dft", "energy_above_hull_meV_per_atom": 2, "magnetic_order": "none"}, "notes_on_the_results": {"notes": ["The gradients are for atoms at rest. Vzz is the tensor's principal value of largest size, in 10²¹ V/m², and η its asymmetry. C_Q is the size of eQVzz/h, for ⁴⁹Ti, which has spin 7/2 and Q = +247 mb (Stone, IAEA, INDC(NDS)-0833, 2021). A site's number counts its element's sites in the structure's order. None is given as a value, since a gradient at Ti didn't settle.", "The gradient at Ti1 didn't settle, since its Vzz of about −0.15 changes by 0.04 on a coarser mesh of k-points.", "The gradient at Ti2 didn't settle, since its Vzz of about 0.00 changes by 0.05 on a coarser mesh of k-points.", "Vzz at other sites: Rh1 −2.97, Rh2 −3.17, Rh3 −4.71, Rh4 −2.78, Rh5 −3.58, Rh6 −3.49, Sn +3.03.", "At another element's site that isn't called unsure, a coarser mesh of k-points may change the gradient by up to a quarter, or by 0.04 × 10²¹ V/m² where it is small."]}, "run_times": {"this_property": ["r²SCAN single point with electric field gradients, 2 runs (20 atoms): 28 s (324 k-points) and 39 s (676 k-points) on 16 vCPUs (Intel Xeon)."]}}